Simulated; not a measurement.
{"formula": "MgMnF4", "space_group": "P2_1/c", "property": "altermagnetism and spin splitting", "method": {"name": "r²SCAN+U (U = 1.7 eV on Mn)", "program": "dft", "known_error": "Its classing of a given order agreed with a second analysis for all 137 antiferromagnets in our tests, so it is as sure as the calculated order and structure."}, "notes": ["In the calculated order, spins are opposed in all of the Mn–Mn pairs at 3.71 Å and in none at 4.79 Å. The real crystal's pattern can be another.", "The remaining notes are on the crystal's structure and ground state.", "In our tests on five chlorides and bromides, the gap in r²SCAN with a U was up to 1.5 eV too narrow. We have tested no fluoride, whose gap may be several eV too narrow.", "r²SCAN+U can choose the wrong magnetic order, or give one to a crystal that really has none."], "caution": "Some of these results are doubtful; see the notes after them.", "structure": {"cell": {"a": 5.688, "b": 4.787, "c": 5.672, "beta": 111.6}, "sites": [["Mg", "2a", 0, 0, 0], ["Mn", "2d", 0.5, 0, 0.5], ["F", "4e", 0.1367, 0.2054, 0.3331], ["F", "4e", 0.3374, 0.6767, 0.6328]], "relaxed_in": "r²SCAN+U (U = 1.7 eV on Mn)", "starting_structure": "a calculated one from the Alexandria database"}, "values": {"is_altermagnet": false, "largest_spin_moment_within_a_sphere_μB": 4.23, "best_other_order_less_best_altermagnet_meV_per_magnetic_atom": -0.3}, "ground_state": {"method": "r²SCAN+U", "program": "dft", "energy_above_hull_meV_per_atom": 7, "magnetic_order": "antiferromagnetic"}, "notes_on_the_results": {"notes": ["It isn't an altermagnet, since a translation takes one spin's atoms to the other's, which makes the two spins' bands the same at every k-point. Of the orders that were searched, the best altermagnet lies within 0.5 meV per Mn of it, which is too close to rank. That compares the best order of each sort on the structure and k-points of the search's rougher runs, and so leaves out what each gains by relaxing."]}}